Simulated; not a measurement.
{"formula": "Y5Rh2Au", "space_group": "I4/mcm", "property": "Bader charges", "method": {"name": "r²SCAN, with Bader's analysis of the density", "program": "our DFT code", "known_error": "In our tests on over 100 crystals, our DFT code's and VASP's mean charges of an element differed by 0.01 e in the median, and by about 0.3 e at most, in perchlorates, where our DFT code's match a calculation with all the electrons."}, "notes": ["A Bader charge is not an oxidation state: in a salt it's usually smaller, and in an alloy it also counts how the atoms share the space.", "Our own script averages the atoms' charges, and gives any maximum of the density on a bond between two like atoms of a non-metal or metalloid to those atoms.", "The values leave out spin–orbit coupling."], "caution": "Some of these results are doubtful; see the notes after them.", "structure": {"cell": {"a": 7.582, "c": 13.55}, "sites": [["Y", "4c", 0, 0, 0], ["Y", "16l", 0.1653, 0.6653, 0.1393], ["Rh", "8h", 0.3648, 0.8648, 0], ["Au", "4a", 0, 0, 0.25]], "relaxed_in": "r²SCAN", "starting_structure": "a calculated one from the Alexandria database"}, "values": {"mean_charges_e": null}, "ground_state": {"method": "r²SCAN", "program": "our DFT code", "energy_above_hull_meV_per_atom": 8, "magnetic_order": "ferromagnetic", "kind_of_order_is_decided_in_this_method": false}, "notes_on_the_results": {"notes": ["A run for this analysis departs from the ground state's: a moment differs by 0.35 μB. So one of the two isn't converged, or they are in different states. For that reason its figures, which follow, don't count as the crystal's values.", "Bader charges, in e, as each element's mean: Y +1.43, Rh −2.28 and Au −2.60.", "The atoms' regions have mean volumes, in Å³, of: Y 18.4, Rh 30.8 and Au 41.0.", "The remaining notes are on the crystal's structure and ground state.", "The magnetic order is undecided, since the lowest states are too close to rank with confidence. DFT often gives a metal weak moments that the real one lacks, so this one's may not be real."]}, "run_times": {"this_property": ["Our DFT code, r²SCAN single point with Bader charges (16 atoms, 245 k-points, spin-polarised): 72 s on 16 vCPUs (AMD EPYC)."]}}